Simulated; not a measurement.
{"formula": "Pb2MgWO6", "space_group": "Pnma", "property": "refractive index and optical absorption", "method": {"name": "r²SCAN by independent particles, moved to HSE06's gap, without excitons, local fields, phonons or spin–orbit coupling", "program": "dft", "known_error": "In our tests on 54 crystals with direct gaps over 1.2 eV, it missed the refractive index measured below the gap by 3% on average, while Abbe numbers were about a quarter too high, and absorption near the edge was often only half the measured."}, "notes": ["If p, d or f levels of Pb and W form a band edge, spin–orbit coupling mixes them, which can brighten a weak or forbidden transition, though not one that parity forbids, and can shrink the spread between polarisations.", "The onsets share the error of HSE06's gap. In our tests on 25 oxides of early transition metals to which it gave 2 to 4 eV, HSE06 missed the measured gap, mostly an edge of absorption, by 0.4 eV on average, and was usually too wide.", "The remaining notes are on the crystal's structure and ground state.", "The gap in r²SCAN is typically 20 to 30% too narrow, by our tests."], "caution": "Some of these results are doubtful; see the notes after them.", "structure": {"cell": {"a": 11.493, "b": 7.916, "c": 5.738}, "sites": [["Pb", "8d", 0.1473, 0.0067, 0.2093], ["Mg", "4c", 0.3789, 0.25, 0.2462], ["W", "4c", 0.1135, 0.25, 0.7434], ["O", "4c", 0.0026, 0.25, 0.9845], ["O", "4c", 0.01, 0.25, 0.5055], ["O", "4c", 0.2358, 0.25, 0.0275], ["O", "4c", 0.2501, 0.25, 0.5406], ["O", "8d", 0.1341, 0.0102, 0.7732]], "relaxed_in": "r²SCAN", "starting_structure": "a measured one from the Crystallography Open Database"}, "values": {"refractive_index_at_long_wavelengths": 2.36, "electronic_permittivity": 5.56, "refractive_index_at_589_nm": 2.45, "refractive_index_at_589_nm_by_polarisation": {"along a": 2.43, "along b": 2.48, "along c": 2.45}, "birefringence_at_long_wavelengths": 0.038, "birefringence_at_589_nm": 0.044, "abbe_number": 19, "onset_of_direct_absorption_at_1_per_μm_eV": 3.94, "onset_above_band_gap_eV": 0.48, "onset_of_direct_absorption_at_10_per_μm_eV": 4.34, "direct_absorption_at_589_nm_per_μm": 0, "efficiency_of_an_ideal_solar_cell_0.5_μm_thick_by_direct_absorption_percent": 0.2}, "ground_state": {"method": "r²SCAN", "program": "dft", "energy_above_hull_meV_per_atom": 0, "magnetic_order": "none"}, "notes_on_the_results": {"notes": ["Every transition is moved up by 0.71 eV, which makes the least direct gap 3.46 eV, as in HSE06. That is also its band gap.", "The transition across r²SCAN's least direct gap, at Γ, is forbidden or nearly so: its Kane energy 2|p|²/m is under 0.01 eV. The first transition at that point whose mean Kane energy is 1 eV or more lies 0.99 eV higher.", "Direct absorption that is under 1 per μm, but can still matter in a thick piece, begins at the least direct gap of 3.46 eV.", "Some polarisation reaches 1 per μm at 3.92 eV, and at 4.06 eV all of them do, a spread of 0.15 eV. By axis, it is first reached at 3.95 eV along a, 3.92 eV along b and 4.06 eV along c.", "Up to 10 eV, the mean ε₂, smoothed by 0.1 eV, has a peak of 8.9 at 5.2 eV.", "Spin–orbit coupling, which is left out, narrows the least direct gap by 0.06 eV, and may move the onsets by as much."]}, "run_times": {"this_property": ["HSE06 single point with band energies (40 atoms, 16 k-points, bands at 4 k-points): 57 s on 16 vCPUs (AMD EPYC).", "r²SCAN single point with independent-particle optics (40 atoms, 36 k-points, 18-point k-mesh for the optics, 310 bands, k·p interpolation between the k-points): 3.3 min on 4 vCPUs (AMD EPYC).", "r²SCAN single point with independent-particle optics (40 atoms, 36 k-points, 1 k-point for the optics, 81 empty bands): 28 s on 16 vCPUs (AMD EPYC).", "Together these used 36 vCPU-minutes."]}}